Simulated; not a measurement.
{"material": "amorphous SiO₂/largely crystalline HfO₂ with an oxide layer of 75% Pb and 25% V", "family": "dipole layers between amorphous silica and largely crystalline hafnia", "design": {"dopant": "Pb", "codopant": "V", "share": 25}, "added_cations_1e14_per_cm2": {"Pb": 5.44, "V": 1.81}, "method": "Learned potentials made this structure. NEP89 quenched the two films, and PET-MAD relaxed them, and then, with every mass set to 25 u, melted the middle of the stack at 5000 K, held it at 3200 K for 4.5 ps, cooled it to 1400 K in 9 ps and then to 100 K, and relaxed it. r²SCAN at 500 eV (PAW, Γ point, dipole correction) then relaxed it for up to 12 steps, towards 0.12 eV/Å. Atoms tagged 0 stayed where the potentials put them, and those tagged 2 moved as one body. The undoped stacks' and crystalline oxides' values were calculated beforehand in the DFT code, with the same PAW files. A threshold shift is the vacuum step of a blank, which is the same stack with a layer of HfO₂, less this stack's.", "check_against_measurements": "This method missed its check: for six elements, differences between mean shifts were 0.32 V off, where 0.25 was allowed and predicting no change gives 0.44. That supports a large change's direction, and not its size. The other quantities are unchecked. No measured shift was compared for Pb. No measured shift was compared for V.", "limits": "There is no silicon channel, gate metal or fixed charge, and the layer was put at the interface by hand. The potentials have no explicit long-range electrostatics. PET-MAD's energies favour large dipoles more than r²SCAN's do, so it probably exaggerates differences between layers. The slab's free faces can set its gap. The melt's height is fixed by an assumed volume for each oxide, which the added thickness mostly repeats.", "note": "This is one small glass. Its step scatters from glass to glass by 0.6 to 1.2 V, depending on the layer, so only the mean of many is a prediction. A state's shares are as the DFT code divides it among the atoms, and another division would give other shares.", "zero_of_the_shifts": "The blank only adds HfO₂ to HfO₂, which should shift nothing, yet its vacuum step lies 0.26 ± 0.05 V from that of the stack with no layer, for an unknown cause. So the zero of these shifts is unsure by about that much, and those from the blank were mostly more negative than the measured ones.", "threshold_shift_of_all_cells_V": {"mean": -0.784, "standard_error": 0.07, "cells": 127, "mean_from_the_stack_with_no_layer": -0.523}, "r2SCAN": {"vacuum_step_hafnia_less_silica_eV": -0.265, "slab_gap_eV": 2.711, "highest_filled_state_shares": {"O": 0.84, "Si": 0.0, "Hf": 0.05, "Pb": 0.11, "V": 0.0}, "lowest_empty_state_shares": {"O": 0.28, "Si": 0.0, "Hf": 0.01, "Pb": 0.16, "V": 0.54}, "threshold_shift_V": -1.255, "largest_force_left_eV_per_angstrom": 0.138, "dopants": {"Pb": {"effective_coordination_number": 3.36, "oxygen_bond_angstrom": 2.318, "share_of_its_oxygens_on_Si": 0.05, "share_of_its_oxygens_on_Hf": 0.74}, "V": {"effective_coordination_number": 3.81, "oxygen_bond_angstrom": 1.708, "share_of_its_oxygens_on_Si": 0.25, "share_of_its_oxygens_on_Hf": 0.25}}, "Si_O_Si_bridges": 46, "oxygens_on_one_Si": 4, "O_O_bonds": 0}, "structure_from_the_learned_potentials": {"cell_angstrom": [10.5, 10.5, 30.0], "elements": "O Si O Si O O O Si O O Si Si O O Si Si O Si O Si O O O O O O Si O O Si Si O Si O O O O O O O O O Si O Si Si Si Si O O O O O O O O Si Si O O O O Si Si O O Si O O O O Si O O Hf O Hf O O O O O O O Hf Hf O Hf O O O O O O O O O O O Hf O Hf O O O Hf Hf O Hf O Hf O O O O Hf O O O O O Hf Hf Hf O Hf O Hf O O O O O Hf Hf O Hf Hf Hf O Hf O Hf O Pb O Pb O O V O Pb O O Pb V O O Pb O O O Pb", "tags": "1001101011100111000101100011100111001000000110010111100010001011001111101211211111111112221221112222222121112221222121212221111122212112222111221111111111111111111", "positions_angstrom": [[6.946, 1.826, 12.251], [8.084, 5.656, 6.655], [2.458, 1.23, 7.851], [0.74, 1.259, 11.979], [4.069, 6.021, 9.941], [4.621, 7.228, 5.56], [2.533, 3.101, 9.879], [8.967, 0.831, 7.239], [3.951, 7.075, 12.321], [5.355, 8.312, 10.464], [2.88, 3.229, 11.442], [7.81, 8.662, 6.856], [7.625, 8.585, 8.489], [8.456, 7.357, 10.495], [3.13, 6.218, 11.242], [6.472, 9.112, 9.588], [8.011, 5.58, 8.283], [2.859, 3.557, 5.822], [8.404, 7.239, 6.328], [7.307, 7.581, 13.509], [5.014, 1.647, 7.297], [8.615, 8.449, 12.915], [8.492, 3.802, 12.969], [6.356, 9.006, 6.224], [0.539, 3.223, 8.019], [4.599, 8.04, 8.023], [5.911, 2.67, 11.289], [8.85, 4.952, 10.675], [6.076, 8.427, 12.927], [5.016, 5.669, 5.974], [3.93, 6.607, 8.449], [7.414, 9.716, 10.779], [1.245, 7.384, 9.274], [2.822, 4.783, 11.903], [9.648, 1.973, 6.29], [4.716, 5.544, 7.552], [1.086, 0.854, 10.432], [10.43, 6.488, 9.007], [6.643, 5.344, 5.89], [5.637, 10.237, 8.813], [2.336, 6.854, 8.207], [2.965, 3.714, 7.433], [6.07, 1.26, 8.444], [6.408, 4.216, 11.397], [4.774, 8.449, 11.993], [10.417, 3.417, 6.501], [4.815, 8.59, 6.494], [8.612, 8.758, 11.291], [9.85, 0.458, 8.533], [9.941, 9.54, 10.94], [9.649, 1.648, 12.026], [1.709, 2.524, 12.299], [1.793, 7.024, 10.772], [3.967, 4.629, 5.227], [7.546, 1.38, 7.797], [0.984, 8.976, 9.099], [8.408, 2.184, 12.901], [3.644, 0.997, 6.709], [3.87, 9.921, 6.279], [9.304, 4.615, 6.27], [4.36, 2.623, 11.773], [1.226, 3.705, 5.518], [8.937, 6.114, 9.537], [7.82, 4.83, 11.921], [8.76, 9.914, 6.451], [3.258, 1.998, 5.462], [0.2, 10.236, 9.681], [2.986, 1.099, 14.547], [5.999, 2.179, 9.762], [9.94, 3.913, 15.743], [1.032, 0.092, 13.024], [2.073, 2.758, 8.385], [8.615, 1.672, 14.436], [3.295, 9.145, 22.951], [8.08, 0.125, 18.066], [4.374, 9.728, 17.513], [1.543, 8.031, 23.237], [4.747, 0.069, 20.581], [1.56, 5.308, 20.269], [4.572, 9.545, 14.864], [4.46, 6.721, 15.859], [8.74, 0.26, 20.171], [6.75, 9.65, 19.355], [4.782, 4.156, 17.173], [2.959, 1.11, 20.691], [3.103, 6.594, 20.696], [6.917, 4.478, 18.964], [10.294, 0.118, 24.34], [8.542, 4.216, 24.766], [5.041, 4.215, 24.773], [3.506, 2.211, 19.034], [8.545, 1.41, 24.715], [1.545, 9.47, 24.763], [8.906, 5.1, 20.466], [10.406, 3.507, 18.828], [5.237, 2.603, 21.087], [10.292, 9.146, 22.95], [8.542, 9.468, 24.766], [5.042, 6.658, 24.716], [3.294, 5.365, 24.342], [10.29, 1.368, 22.755], [3.295, 0.115, 24.342], [1.54, 6.66, 24.709], [7.275, 3.781, 15.815], [1.539, 1.411, 24.712], [10.246, 9.44, 20.036], [5.278, 3.382, 19.234], [1.801, 2.721, 20.952], [6.793, 0.116, 24.342], [3.296, 3.896, 22.951], [8.541, 2.78, 23.24], [7.17, 9.791, 16.556], [6.789, 3.897, 22.952], [3.295, 1.369, 22.76], [5.044, 9.467, 24.769], [1.788, 3.623, 19.01], [6.788, 6.619, 22.76], [4.798, 7.767, 21.021], [6.79, 9.147, 22.95], [2.151, 5.352, 17.516], [10.293, 6.618, 22.755], [8.542, 8.031, 23.24], [6.792, 5.365, 24.344], [10.376, 6.359, 20.706], [4.181, 5.088, 19.662], [5.665, 8.529, 16.242], [8.959, 7.99, 21.085], [4.142, 5.988, 17.692], [1.546, 4.218, 24.765], [3.294, 6.619, 22.758], [5.046, 1.41, 24.718], [6.739, 1.834, 18.953], [8.544, 6.657, 24.71], [6.767, 0.881, 20.74], [8.531, 3.375, 19.418], [10.294, 3.894, 22.95], [5.043, 8.029, 23.241], [1.545, 2.78, 23.238], [10.294, 5.366, 24.339], [5.67, 7.436, 18.047], [4.865, 8.978, 19.291], [3.796, 9.688, 12.325], [5.042, 2.779, 23.242], [6.792, 1.371, 22.758], [10.358, 9.796, 14.664], [1.95, 2.606, 17.092], [7.078, 6.57, 20.267], [1.535, 10.371, 20.171], [8.708, 2.013, 17.353], [8.649, 2.871, 15.841], [1.972, 9.028, 14.842], [1.3, 7.626, 17.4], [1.5, 7.786, 21.18], [7.083, 7.407, 15.068], [5.466, 4.89, 14.95], [3.146, 10.016, 14.052], [3.153, 7.553, 18.874], [7.438, 6.129, 12.791], [1.69, 4.037, 15.558], [10.443, 7.504, 19.073], [9.86, 9.787, 18.071], [8.186, 2.53, 21.123], [3.948, 1.467, 16.708]]}, "structure_after_r2SCAN": {"cell_angstrom": [10.5, 10.5, 30.0], "elements": "O Si O Si O O O Si O O Si Si O O Si Si O Si O Si O O O O O O Si O O Si Si O Si O O O O O O O O O Si O Si Si Si Si O O O O O O O O Si Si O O O O Si Si O O Si O O O O Si O O Hf O Hf O O O O O O O Hf Hf O Hf O O O O O O O O O O O Hf O Hf O O O Hf Hf O Hf O Hf O O O O Hf O O O O O Hf Hf Hf O Hf O Hf O O O O O Hf Hf O Hf Hf Hf O Hf O Hf O Pb O Pb O O V O Pb O O Pb V O O Pb O O O Pb", "tags": "1001101011100111000101100011100111001000000110010111100010001011001111101211211111111112221221112222222121112221222121212221111122212112222111221111111111111111111", "positions_angstrom": [[6.934, 1.778, 12.229], [8.084, 5.656, 6.655], [2.458, 1.23, 7.851], [0.744, 1.212, 12.04], [4.076, 6.026, 9.938], [4.621, 7.228, 5.56], [2.522, 3.072, 9.88], [8.967, 0.831, 7.239], [3.957, 7.046, 12.324], [5.365, 8.324, 10.496], [2.874, 3.21, 11.449], [7.81, 8.662, 6.856], [7.625, 8.585, 8.489], [8.43, 7.322, 10.484], [3.129, 6.208, 11.241], [6.48, 9.116, 9.604], [8.011, 5.58, 8.283], [2.859, 3.557, 5.822], [8.404, 7.239, 6.328], [7.504, 7.472, 13.541], [5.014, 1.647, 7.297], [8.723, 8.405, 12.892], [8.526, 3.694, 12.98], [6.356, 9.006, 6.224], [0.539, 3.223, 8.019], [4.599, 8.04, 8.023], [5.924, 2.666, 11.286], [8.913, 4.9, 10.662], [6.204, 8.196, 12.963], [5.016, 5.669, 5.974], [3.93, 6.607, 8.449], [7.427, 9.695, 10.798], [1.245, 7.386, 9.278], [2.786, 4.771, 11.868], [9.648, 1.973, 6.29], [4.716, 5.544, 7.552], [1.108, 0.8, 10.486], [10.43, 6.488, 9.007], [6.643, 5.344, 5.89], [5.637, 10.237, 8.813], [2.336, 6.854, 8.207], [2.965, 3.714, 7.433], [6.07, 1.26, 8.444], [6.473, 4.193, 11.393], [4.895, 8.348, 12.067], [10.417, 3.417, 6.501], [4.815, 8.59, 6.494], [8.625, 8.719, 11.286], [9.85, 0.458, 8.533], [9.94, 9.504, 10.915], [9.652, 1.605, 11.979], [1.745, 2.469, 12.325], [1.802, 7.034, 10.771], [3.967, 4.629, 5.227], [7.546, 1.38, 7.797], [0.984, 8.976, 9.099], [8.41, 2.08, 12.885], [3.644, 0.997, 6.709], [3.87, 9.921, 6.279], [9.304, 4.615, 6.27], [4.372, 2.643, 11.762], [1.226, 3.705, 5.518], [8.946, 6.085, 9.547], [7.905, 4.748, 11.929], [8.76, 9.914, 6.451], [3.258, 1.998, 5.462], [0.202, 10.234, 9.691], [3.321, 0.763, 14.921], [5.99, 2.185, 9.752], [10.718, 3.042, 15.563], [0.993, 0.109, 13.148], [2.073, 2.758, 8.385], [8.558, 1.512, 14.399], [4.014, 8.698, 23.31], [8.675, -0.279, 18.342], [4.854, 9.279, 17.882], [2.261, 7.583, 23.596], [5.417, -0.358, 20.919], [2.224, 4.864, 20.553], [4.863, 9.095, 15.219], [5.157, 6.171, 16.17], [9.386, -0.144, 20.471], [7.379, 9.239, 19.687], [5.5, 3.668, 17.544], [3.64, 0.675, 21.043], [3.812, 6.105, 21.057], [7.571, 4.116, 19.408], [11.012, -0.33, 24.698], [9.261, 3.768, 25.124], [5.76, 3.767, 25.132], [4.187, 1.776, 19.383], [9.263, 0.962, 25.073], [2.264, 9.022, 25.122], [9.634, 4.74, 20.848], [11.007, 2.954, 19.082], [5.962, 2.148, 21.422], [11.011, 8.698, 23.309], [9.26, 9.02, 25.124], [5.761, 6.211, 25.075], [4.013, 4.918, 24.7], [11.009, 0.921, 23.114], [4.014, -0.333, 24.701], [2.259, 6.212, 25.067], [8.163, 3.734, 16.163], [2.258, 0.963, 25.071], [10.894, 9.071, 20.3], [5.974, 2.947, 19.579], [2.474, 2.282, 21.283], [7.512, -0.332, 24.701], [4.014, 3.448, 23.31], [9.26, 2.332, 23.598], [7.629, 9.366, 16.935], [7.508, 3.449, 23.311], [4.013, 0.921, 23.118], [5.762, 9.019, 25.128], [2.4, 3.149, 19.34], [7.506, 6.172, 23.119], [5.499, 7.311, 21.349], [7.509, 8.7, 23.308], [2.83, 4.891, 17.815], [11.011, 6.17, 23.114], [9.26, 7.583, 23.598], [7.51, 4.917, 24.702], [11.116, 6.006, 21.054], [4.883, 4.637, 20.004], [6.157, 8.111, 16.53], [9.7, 7.609, 21.41], [4.793, 5.516, 18.034], [2.264, 3.77, 25.124], [4.013, 6.171, 23.117], [5.765, 0.962, 25.077], [7.526, 1.458, 19.272], [9.263, 6.209, 25.068], [7.458, 0.463, 21.086], [9.211, 3.058, 19.884], [11.013, 3.446, 23.309], [5.762, 7.581, 23.6], [2.263, 2.332, 23.597], [11.013, 4.918, 24.698], [6.285, 7.044, 18.325], [5.498, 8.549, 19.638], [4.059, 9.628, 12.596], [5.761, 2.331, 23.601], [7.51, 0.923, 23.117], [10.578, 9.558, 14.747], [2.6, 2.139, 17.464], [7.781, 6.257, 20.594], [2.222, 9.946, 20.477], [9.236, 1.352, 17.15], [9.19, 2.448, 15.852], [2.185, 8.76, 14.784], [2.02, 7.231, 17.711], [2.244, 7.32, 21.542], [7.482, 7.361, 15.108], [6.11, 4.247, 15.379], [3.53, 9.712, 14.351], [3.835, 7.057, 19.235], [7.637, 6.03, 12.834], [2.418, 3.444, 15.799], [11.189, 7.131, 19.391], [10.455, 9.376, 18.357], [8.9, 2.105, 21.51], [4.548, 0.965, 17.078]]}, "run_times": ["melt and quench of 2 cells with the learned potential PET-MAD, 64 runs (163 atoms): 3,244 to 5,828 s each on 4 vCPUs (AMD EPYC, Intel Xeon).", "r²SCAN relaxation, 127 runs (163 atoms): 108 to 819 s each on 16 vCPUs (AMD EPYC, Intel Xeon).", "HSE06 single point, 4 runs (163 atoms): 756 to 891 s each on 16 vCPUs (AMD EPYC)."]}